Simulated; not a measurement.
{"formula": "Ca2LaPt", "space_group": "Cmcm", "property": "orbital make-up of the electronic states", "method": {"name": "r²SCAN, with Löwdin's projections of the states", "program": "our DFT code", "known_error": "In our tests on 61 crystals, our DFT code and VASP agreed within 0.05 eV on a centre and 1 point on a share nine times in ten, but another choice of orbitals often changes a share by 10 to 60% of itself, and typically moves a centre by 0.1 eV, or by 0.3 for an early metal's d and 0.7 for a metal's p."}, "notes": ["Our DFT code projects the states on free atoms' orbitals, made orthogonal by Löwdin's method, and our own script averages over energy, so counts and shares are approximate.", "A shell's centre is the mean energy of the middle 80% of its filled states, over all its element's atoms, and its marks are the means around their 10% and 90% points. Its count includes its share of the bonds, so a formally empty shell has one too.", "Energies are from the Fermi level, and states are counted down to −12 eV, or −17 for La 5d. A shell may have gaps between its marks, so its centre is a mean and needn't be a level. Weight in a distant band can pull a mark far out, and the centre too.", "Densities of states are of both spins, and are converged to about 5%, except beside narrow peaks and in dips. Those at the Fermi level are averaged over about 0.1 eV, so beside a steep edge they take in its tail.", "The rest of the states lies in shells that aren't named, such as most elements' outer s, or in no orbital, as between the atoms. Most metals' empty p shells aren't projected on, so their neighbours' counts and shares take in part of that weight.", "The empty d shell of Ca is projected on for the shares, and not for the counts.", "The d shells of Ca and La are wide enough to take in part of the neighbours' states, so their weight in the filled states and at the Fermi level can be too high.", "The f shell of La is empty in the free atom, so its count is mixed in from other states, and its weight in the filled states and at the Fermi level depends much on the projection.", "These states are calculated without spin–orbit coupling, which would split Pt 5d."], "caution": "The crystal's structure or ground state is in some doubt; see the notes after the results.", "structure": {"cell": {"a": 4.007, "b": 13.044, "c": 9.831}, "sites": [["Ca", "8f", 0, 0.1487, 0.0712], ["La", "4c", 0, 0.4184, 0.25], ["Pt", "4c", 0, 0.764, 0.25]], "relaxed_in": "r²SCAN", "starting_structure": "a calculated one from the Alexandria database"}, "values": {"filled_shells": {"La 5d": {"electrons_per_atom": 2.5, "centre_eV": -1.62, "lower_mark_eV": -3.9, "upper_mark_eV": -0.1}, "La 4f": {"electrons_per_atom": 0.1, "centre_eV": -2.46, "lower_mark_eV": -3.9, "upper_mark_eV": -0.2}, "Pt 5d": {"electrons_per_atom": 9.2, "centre_eV": -3.49, "lower_mark_eV": -3.9, "upper_mark_eV": -3.1}}, "states_at_the_fermi_level_per_eV_per_atom": 0.93, "mean_states_per_eV_per_atom_in_ranges_from_the_fermi_level": {"−1.5 to 0 eV": 0.61, "−0.3 to 0 eV": 0.8, "0 to 0.3 eV": 1.03, "0 to 1.5 eV": 1.22}, "shares_at_the_fermi_level_percent": {"La 5d": 43, "Ca 3d": 28, "Pt 5d": 3, "La 4f": 3, "the rest": 23}, "states_at_the_fermi_level_per_eV_per_atom_of_its_element": {"Ca 3d": 0.52, "La 5d": 1.61, "La 4f": 0.1, "Pt 5d": 0.12}}, "ground_state": {"method": "r²SCAN", "program": "our DFT code", "energy_above_hull_meV_per_atom": 40, "magnetic_order": "ferromagnetic", "kind_of_order_is_decided_in_this_method": false}, "notes_on_the_results": {"notes": ["Within 1.5 eV of the Fermi level the density of states, per eV and atom and averaged over about 0.1 eV, is highest (1.59) at the upper end of that range. Within 1.5 eV of the Fermi level it is lowest (0.47) at −1.05 eV.", "The remaining notes are on the crystal's structure and ground state.", "The magnetic order is undecided, since a rougher run with opposed spins, which are slight within the atomic spheres, ended near or below parallel spins and wasn't followed up. DFT often gives a metal weak moments that the real one lacks, so this one's may not be real."]}, "run_times": {"this_property": ["Our DFT code, r²SCAN single point with density of states, 4 runs (8 atoms, 324 k-points, 2,023-point k-mesh for the density of states, spin-polarised): 61 s to 2.5 min each on 16 vCPUs, summing to 6.3 min.", "Of these, the runs added for the analysis of the shells (methods run: r²SCAN) used 59 vCPU-minutes.", "Of these, the runs added for the analysis of the Fermi level (methods run: r²SCAN) used 42 vCPU-minutes.", "A calculation may also rest on runs that weren't added for it."]}}